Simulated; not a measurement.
{"material": "amorphous SiO₂/largely crystalline HfO₂ with an oxide layer of 75% Y and 25% Ta", "family": "dipole layers between amorphous silica and largely crystalline hafnia", "design": {"dopant": "Y", "codopant": "Ta", "share": 25}, "added_cations_1e14_per_cm2": {"Ta": 1.81, "Y": 5.44}, "method": "Learned potentials made this structure. NEP89 quenched the two films, and PET-MAD relaxed them, and then, with every mass set to 25 u, melted the middle of the stack at 5000 K, held it at 3200 K for 4.5 ps, cooled it to 1400 K in 9 ps and then to 100 K, and relaxed it. r²SCAN at 500 eV (PAW, Γ point, dipole correction) then relaxed it for up to 12 steps, towards 0.12 eV/Å. Atoms tagged 0 stayed where the potentials put them, and those tagged 2 moved as one body. The undoped stacks' and crystalline oxides' values were calculated beforehand in the DFT code, with the same PAW files. A threshold shift is the vacuum step of a blank, which is the same stack with a layer of HfO₂, less this stack's.", "check_against_measurements": "This method missed its check: for six elements, differences between mean shifts were 0.32 V off, where 0.25 was allowed and predicting no change gives 0.44. That supports a large change's direction, and not its size. The other quantities are unchecked. Measured with Y alone, in other stacks: −0.14 V for 0.1 nm of its oxide, and −0.22 V for 0.7 nm (Zheng et al., IEEE Transactions on Electron Devices, 2022).", "limits": "There is no silicon channel, gate metal or fixed charge, and the layer was put at the interface by hand. The potentials have no explicit long-range electrostatics. PET-MAD's energies favour large dipoles more than r²SCAN's do, so it probably exaggerates differences between layers. The slab's free faces can set its gap. The melt's height is fixed by an assumed volume for each oxide, which the added thickness mostly repeats.", "note": "This is one small glass. Its step scatters from glass to glass by 0.6 to 1.2 V, depending on the layer, so only the mean of many is a prediction. A state's shares are as the DFT code divides it among the atoms, and another division would give other shares.", "zero_of_the_shifts": "The blank only adds HfO₂ to HfO₂, which should shift nothing, yet its vacuum step lies 0.26 ± 0.05 V from that of the stack with no layer, for an unknown cause. So the zero of these shifts is unsure by about that much, and those from the blank were mostly more negative than the measured ones. This layer's mean shift is negative from the blank and positive from the stack with no layer, so the calculation doesn't show which way it moves a threshold.", "threshold_shift_of_all_cells_V": {"mean": -0.205, "standard_error": 0.072, "cells": 128, "mean_from_the_stack_with_no_layer": 0.06}, "r2SCAN": {"vacuum_step_hafnia_less_silica_eV": 0.018, "slab_gap_eV": 3.724, "highest_filled_state_shares": {"Si": 0.0, "O": 0.96, "Hf": 0.04, "Y": 0.0, "Ta": 0.0}, "lowest_empty_state_shares": {"Si": 0.38, "O": 0.6, "Hf": 0.0, "Y": 0.02, "Ta": 0.0}, "threshold_shift_V": -1.884, "largest_force_left_eV_per_angstrom": 0.297, "dopants": {"Ta": {"effective_coordination_number": 5.15, "oxygen_bond_angstrom": 1.937, "share_of_its_oxygens_on_Si": 0.27, "share_of_its_oxygens_on_Hf": 0.55}, "Y": {"effective_coordination_number": 5.3, "oxygen_bond_angstrom": 2.27, "share_of_its_oxygens_on_Si": 0.57, "share_of_its_oxygens_on_Hf": 0.43}}, "Si_O_Si_bridges": 39, "oxygens_on_one_Si": 17, "O_O_bonds": 0}, "structure_from_the_learned_potentials": {"cell_angstrom": [10.5, 10.5, 29.0], "elements": "Si O O O O Si O Si O O O O O O O O Si O O O O Si Si O Si Si Si Si O O O O O O O O O Si O O O Si Si O O O Si O Si Si Si Si O O Si O O O O O O O Si Si O O Si Si O Si O O O O O O O Hf O O O O O O Hf Hf Hf Hf Hf Hf Hf O O Hf Hf Hf Hf Hf Hf Hf Hf Hf Hf O O O O O Hf O O O Hf O O Hf O O O O O O O O O O O O O Hf O O Hf O O O O O Hf O O O O O O O O O Y O O O O Ta O Y O O Y Y Y O Ta Y O O", "tags": "0000011001100101111111111000100010000001101111100111010010010100111111102211121211121211122221211111122122122111212211122212221222112222111221121111111111111111111111", "positions_angstrom": [[9.438, 1.567, 7.211], [3.667, 6.087, 7.371], [10.252, 8.343, 5.591], [7.912, 2.169, 7.364], [0.241, 3.894, 8.492], [0.96, 8.26, 11.812], [5.163, 10.171, 16.436], [0.986, 3.529, 7.119], [6.335, 0.138, 7.126], [6.734, 4.865, 13.261], [6.382, 4.149, 10.555], [3.45, 8.221, 8.894], [4.907, 9.695, 5.234], [1.669, 2.009, 10.687], [9.073, 8.654, 8.09], [1.285, 6.832, 12.432], [2.878, 2.142, 11.85], [6.6, 7.754, 12.889], [1.843, 5.585, 9.489], [6.73, 10.114, 14.308], [2.448, 8.998, 11.766], [3.393, 5.281, 9.232], [9.093, 6.667, 14.962], [10.441, 9.222, 12.731], [0.097, 5.193, 9.462], [6.342, 1.71, 7.481], [2.511, 9.424, 8.304], [1.383, 8.343, 5.794], [9.466, 1.176, 13.361], [2.467, 2.821, 7.241], [5.47, 8.047, 7.174], [5.261, 2.635, 6.665], [5.257, 4.549, 15.198], [9.355, 0.16, 6.431], [1.267, 4.969, 6.445], [10.402, 2.577, 6.355], [9.43, 6.233, 8.831], [3.481, 10.419, 5.646], [10.253, 1.352, 8.605], [1.748, 10.325, 9.37], [4.701, 6.257, 9.489], [2.72, 5.62, 6.124], [6.586, 9.386, 12.841], [10.091, 4.879, 10.959], [5.883, 1.97, 9.024], [5.13, 9.79, 12.133], [9.092, 2.138, 14.616], [7.583, 8.795, 5.846], [6.082, 9.27, 6.31], [5.294, 3.101, 10.058], [3.586, 9.753, 12.67], [9.29, 7.763, 9.461], [2.229, 6.995, 5.36], [10.062, 0.473, 10.909], [9.071, 9.065, 6.502], [2.196, 9.582, 5.075], [4.317, 2.348, 11.126], [1.453, 8.596, 7.4], [3.56, 4.339, 5.458], [8.041, 7.608, 10.426], [3.37, 10.364, 7.286], [0.184, 8.114, 10.324], [4.518, 7.212, 8.183], [3.714, 2.834, 6.144], [9.542, 5.48, 16.058], [2.43, 3.338, 12.864], [9.424, 10.431, 12.28], [6.176, 3.638, 14.14], [10.179, 3.314, 14.758], [0.696, 0.962, 9.884], [3.45, 8.696, 18.163], [3.457, 1.497, 5.215], [0.134, 9.751, 21.898], [3.638, 1.977, 22.106], [8.82, 0.608, 19.987], [7.617, 6.963, 15.569], [5.327, 2.203, 16.46], [7.137, 0.505, 23.487], [5.376, 3.374, 20.248], [7.133, 9.75, 21.9], [3.566, 0.927, 18.267], [5.393, 5.884, 20.081], [1.802, 3.301, 20.172], [5.385, 6.911, 23.918], [7.129, 4.743, 19.74], [3.636, 0.503, 23.485], [8.829, 2.015, 18.596], [7.142, 9.843, 19.709], [1.909, 7.251, 18.702], [1.885, 8.342, 22.382], [8.886, 3.095, 22.402], [8.884, 4.469, 23.872], [1.887, 1.655, 23.922], [6.681, 0.882, 15.867], [5.386, 8.341, 22.382], [0.068, 9.872, 19.79], [1.912, 2.036, 18.529], [5.304, 2.148, 18.512], [5.37, 7.245, 18.487], [3.658, 4.762, 19.84], [3.625, 10.03, 19.773], [7.135, 5.761, 23.497], [3.635, 5.762, 23.496], [7.034, 8.534, 18.188], [8.885, 6.91, 23.918], [5.384, 9.716, 23.849], [10.401, 3.353, 18.136], [1.883, 4.469, 23.871], [5.386, 3.093, 22.403], [3.579, 6.173, 18.36], [3.751, 8.995, 14.142], [1.872, 8.569, 20.257], [0.135, 5.761, 23.495], [5.453, 0.591, 19.877], [3.633, 4.501, 21.917], [0.136, 0.505, 23.486], [1.819, 0.556, 20.008], [7.236, 0.743, 17.903], [8.946, 1.141, 15.917], [0.134, 4.503, 21.916], [5.385, 4.47, 23.871], [7.136, 4.503, 21.916], [0.215, 8.51, 18.174], [0.136, 1.98, 22.107], [8.888, 9.714, 23.85], [1.884, 6.911, 23.916], [2.077, 9.897, 16.106], [3.636, 7.225, 22.101], [0.134, 7.224, 22.099], [8.886, 8.34, 22.383], [8.981, 5.787, 19.558], [8.954, 3.306, 20.264], [1.887, 3.094, 22.402], [8.886, 1.653, 23.924], [7.135, 7.224, 22.1], [7.137, 1.979, 22.108], [0.854, 5.643, 17.852], [0.093, 0.756, 18.145], [0.132, 4.672, 19.784], [5.388, 1.654, 23.925], [1.886, 9.716, 23.851], [1.802, 5.885, 20.186], [8.88, 8.628, 20.232], [3.631, 9.75, 21.898], [1.829, 4.96, 15.135], [5.318, 8.573, 20.162], [7.519, 2.701, 14.66], [7.174, 3.228, 18.391], [0.712, 4.911, 12.966], [9.272, 6.09, 13.47], [3.636, 3.407, 18.358], [4.688, 7.424, 16.318], [2.992, 0.78, 12.773], [0.608, 4.336, 16.366], [9.888, 7.97, 15.546], [8.688, 7.103, 17.785], [6.837, 5.929, 18.08], [4.006, 3.846, 9.201], [7.734, 5.77, 11.547], [0.015, 9.872, 16.305], [5.817, 6.619, 14.596], [7.894, 9.988, 12.039], [3.778, 9.101, 16.087], [3.545, 3.153, 15.105], [5.151, 2.485, 13.753], [1.77, 2.719, 16.529]]}, "structure_after_r2SCAN": {"cell_angstrom": [10.5, 10.5, 29.0], "elements": "Si O O O O Si O Si O O O O O O O O Si O O O O Si Si O Si Si Si Si O O O O O O O O O Si O O O Si Si O O O Si O Si Si Si Si O O Si O O O O O O O Si Si O O Si Si O Si O O O O O O O Hf O O O O O O Hf Hf Hf Hf Hf Hf Hf O O Hf Hf Hf Hf Hf Hf Hf Hf Hf Hf O O O O O Hf O O O Hf O O Hf O O O O O O O O O O O O O Hf O O Hf O O O O O Hf O O O O O O O O O Y O O O O Ta O Y O O Y Y Y O Ta Y O O", "tags": "0000011001100101111111111000100010000001101111100111010010010100111111102211121211121211122221211111122122122111212211122212221222112222111221121111111111111111111111", "positions_angstrom": [[9.438, 1.567, 7.211], [3.667, 6.087, 7.371], [10.252, 8.343, 5.591], [7.912, 2.169, 7.364], [0.241, 3.894, 8.492], [0.417, 8.217, 11.969], [4.318, 10.116, 15.835], [0.986, 3.529, 7.119], [6.335, 0.138, 7.126], [5.732, 4.78, 12.844], [6.236, 3.987, 10.404], [3.45, 8.221, 8.894], [4.907, 9.695, 5.234], [1.471, 1.917, 10.714], [9.073, 8.654, 8.09], [0.727, 6.857, 12.721], [2.665, 2.046, 11.869], [6.114, 7.605, 12.512], [1.825, 5.661, 9.446], [6.193, 9.991, 13.883], [1.874, 8.926, 11.686], [3.353, 5.282, 9.21], [8.225, 6.337, 14.65], [9.886, 9.251, 12.837], [0.091, 5.206, 9.43], [6.342, 1.71, 7.481], [2.511, 9.424, 8.304], [1.383, 8.343, 5.794], [8.699, 1.165, 13.012], [2.467, 2.821, 7.241], [5.47, 8.047, 7.174], [5.261, 2.635, 6.665], [4.516, 4.47, 14.921], [9.355, 0.16, 6.431], [1.267, 4.969, 6.445], [10.402, 2.577, 6.355], [9.43, 6.233, 8.831], [3.481, 10.419, 5.646], [10.253, 1.352, 8.605], [1.683, 10.268, 9.366], [4.681, 6.228, 9.486], [2.72, 5.62, 6.124], [6.111, 9.234, 12.444], [10.158, 4.778, 10.883], [5.736, 1.848, 8.991], [4.632, 9.584, 11.747], [8.383, 2.107, 14.287], [7.583, 8.795, 5.846], [6.082, 9.27, 6.31], [5.1, 2.965, 10.007], [3.157, 9.562, 12.465], [8.981, 7.688, 9.413], [2.229, 6.995, 5.36], [9.85, 0.314, 10.822], [9.071, 9.065, 6.502], [2.196, 9.582, 5.075], [4.102, 2.274, 11.101], [1.453, 8.596, 7.4], [3.56, 4.339, 5.458], [7.53, 7.426, 9.99], [3.37, 10.364, 7.286], [-0.364, 8.061, 10.521], [4.518, 7.212, 8.183], [3.714, 2.834, 6.144], [8.702, 5.158, 15.721], [2.151, 3.23, 12.866], [8.93, 10.361, 12.066], [5.46, 3.587, 13.896], [9.581, 3.184, 14.35], [0.57, 0.845, 9.904], [2.573, 8.424, 17.724], [3.457, 1.497, 5.215], [-0.736, 9.341, 21.475], [2.768, 1.567, 21.683], [7.961, 0.227, 19.499], [6.716, 6.57, 15.144], [4.552, 2.102, 16.224], [6.267, 0.094, 23.064], [4.483, 2.987, 19.852], [6.263, 9.34, 21.476], [2.734, 0.583, 17.874], [4.535, 5.488, 19.665], [0.951, 2.931, 19.758], [4.515, 6.501, 23.494], [6.308, 4.396, 19.357], [2.766, 0.093, 23.062], [7.973, 1.655, 18.118], [6.289, 9.483, 19.286], [1.066, 6.908, 18.304], [1.015, 7.932, 21.959], [8.016, 2.685, 21.979], [8.014, 4.059, 23.448], [1.016, 1.244, 23.499], [5.834, 0.865, 15.334], [4.515, 7.931, 21.959], [-0.778, 9.52, 19.35], [1.062, 1.672, 18.133], [4.49, 1.785, 18.188], [4.561, 6.862, 18.082], [2.793, 4.411, 19.425], [2.771, 9.666, 19.384], [6.264, 5.351, 23.074], [2.764, 5.352, 23.073], [6.164, 8.22, 17.754], [8.014, 6.5, 23.494], [4.514, 9.306, 23.426], [9.563, 3.03, 17.741], [1.013, 4.059, 23.448], [4.516, 2.683, 21.98], [2.731, 5.855, 17.943], [3.367, 8.602, 13.799], [1.03, 8.204, 19.846], [-0.735, 5.35, 23.072], [4.612, 0.192, 19.497], [2.763, 4.091, 21.494], [-0.734, 0.094, 23.062], [0.962, 0.19, 19.599], [6.345, 0.468, 17.425], [8.165, 1.105, 15.572], [-0.736, 4.092, 21.493], [4.515, 4.059, 23.448], [6.266, 4.093, 21.493], [-0.571, 8.218, 17.732], [-0.735, 1.569, 21.684], [8.018, 9.304, 23.427], [1.014, 6.5, 23.492], [1.285, 9.474, 15.456], [2.765, 6.815, 21.677], [-0.736, 6.814, 21.676], [8.015, 7.93, 21.959], [8.129, 5.438, 19.249], [8.126, 2.908, 19.844], [1.017, 2.683, 21.979], [8.016, 1.243, 23.501], [6.265, 6.814, 21.676], [6.267, 1.569, 21.685], [-0.099, 5.376, 17.558], [-0.721, 0.408, 17.696], [-0.73, 4.323, 19.418], [4.518, 1.244, 23.501], [1.016, 9.306, 23.428], [0.973, 5.527, 19.796], [8.029, 8.231, 19.753], [2.76, 9.34, 21.474], [1.161, 4.782, 15.105], [4.443, 8.18, 19.739], [6.93, 2.866, 14.344], [6.344, 2.903, 18.031], [0.262, 4.809, 12.927], [8.564, 5.823, 13.15], [2.772, 3.089, 17.902], [3.952, 7.21, 15.996], [2.71, 0.619, 12.695], [-0.215, 4.04, 16.092], [8.943, 7.671, 15.258], [7.888, 6.828, 17.499], [6.061, 5.614, 17.725], [3.866, 3.812, 9.177], [7.082, 5.791, 11.395], [-0.769, 9.571, 15.794], [4.904, 6.549, 14.128], [7.466, 9.792, 11.654], [3.025, 8.873, 15.768], [2.866, 3.033, 15.142], [4.674, 2.165, 13.784], [0.906, 2.376, 16.155]]}, "run_times": ["melt and quench of 2 cells with the learned potential PET-MAD, 64 runs (166 atoms): 3,038 to 5,411 s each on 4 vCPUs (AMD EPYC).", "r²SCAN relaxation, 128 runs (166 atoms): 117 to 782 s each on 16 vCPUs (AMD EPYC, Intel Xeon).", "HSE06 single point, 4 runs (166 atoms): 373 to 841 s each on 16 vCPUs (AMD EPYC, Intel Xeon)."]}